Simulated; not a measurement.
{"formula": "CeNiUO6", "space_group": "P-31c", "property": "relaxed structure and formation energy", "method": {"name": "r²SCAN+U (U = 1 eV on Ce, 2.4 eV on Ni and 1 eV on uranium)", "program": "dft", "known_error": "On oxides and halides of Ce and uranium in our tests, it missed measured formation enthalpies by 0.04 eV per atom on average."}, "notes": ["A learned potential took the relaxation's first steps, and DFT finished it. No distortion of lower symmetry was looked for, except any that an order of spins or orbitals brings, so the crystal may be unstable against one.", "The values with spin–orbit coupling rest on a further run, with no atom moved and the spins started along c. All the others leave it out.", "The hull is built from a list of measured and predicted phases of these elements, in the same method. Most of those were relaxed by a learned potential and then loosely by DFT, which in a few left the potential's cell as it was.", "The energies of the metals with a U, and of O₂, F₂ and Cl₂, each have a shift that is fitted to measured formation enthalpies.", "Our list of phases has no other structure of this formula, so none was compared.", "Uranium has no stable isotope, so this crystal is radioactive.", "The formation energy isn't corrected for spin–orbit coupling.", "In our tests on oxides of divalent Mn or Ni, the gap in r²SCAN with a U was mostly too narrow, by up to 1.8 eV.", "With spin–orbit coupling a gap in r²SCAN+U is usually too narrow, so it needn't be nearer the real one than the gap without.", "r²SCAN+U can choose the wrong magnetic order, or give one to a crystal that really has none."], "caution": "Some of these results are doubtful; see the notes after them.", "values": {"formation_energy_eV_per_atom": -2.876, "energy_above_hull_meV_per_atom": 66, "band_gap_eV": 1.72, "gap_is_direct": true, "least_direct_gap_eV": 1.72, "density_g_per_cm3": 7.26, "volume_Å3_per_atom": 13.54, "magnetic_order": "ferromagnetic", "kind_of_order_is_decided_in_this_method": false, "net_moment_μB_per_formula_unit": 2.0, "band_gap_with_spin_orbit_eV": 1.53, "dimensions_of_bonding": 3, "is_polar": false, "nearest_neighbours_Å": {"Ni–O": 2.08, "U–O": 2.08, "Ce–O": 2.28}, "neighbours": {"Ce": "6 O at 2.28 Å [CeO₆ octahedron]", "Ni": "6 O at 2.08 Å [NiO₆ octahedron, angles 85 to 93°]", "U": "6 O at 2.08 Å [UO₆ octahedron, angles 85 to 93°]", "O": "1 Ni at 2.08 Å, 1 U at 2.08 Å and 1 Ce at 2.28 Å"}, "shortest_distances_of_other_pairs_Å": {"Ni–U": 3.06, "Ce–Ni": 3.95, "Ce–U": 3.95}, "lowest_mixture_of_other_formulas": [{"formula": "NiU3O10", "space_group": "P-1", "share_of_atoms": 0.518, "formation_energy_eV_per_atom": -2.898, "structure_is_from": "OQMD"}, {"formula": "CeO2", "space_group": "Fm-3m", "share_of_atoms": 0.333, "formation_energy_eV_per_atom": -3.768, "structure_is_from": "the Materials Project"}, {"formula": "NiO", "space_group": "Fm-3m", "share_of_atoms": 0.148, "formation_energy_eV_per_atom": -1.234, "structure_is_from": "the Materials Project"}], "energy_above_that_mixture_meV_per_atom": 66}, "structure": {"cell": {"a": 5.296, "c": 10.03}, "sites": [["Ce", "2b", 0, 0, 0], ["Ni", "2c", "1/3", "2/3", 0.25], ["U", "2d", "2/3", "1/3", 0.25], ["O", "12i", -0.0008, 0.3441, 0.636]], "relaxed_in": "r²SCAN+U (U = 1 eV on Ce, 2.4 eV on Ni and 1 eV on uranium)", "before_relaxation": {"source": "a calculated one from the Alexandria database", "space_group": "P-31c", "cell": {"a": 5.342, "c": 10.058}, "sites": [["Ce", "2b", 0, 0, 0], ["Ni", "2c", "1/3", "2/3", 0.25], ["U", "2d", "2/3", "1/3", 0.25], ["O", "12i", 0.0015, 0.3445, 0.6359]]}}, "notes_on_the_results": {"notes": ["The lowest orders that were compared lie within 1 meV per magnetic atom of each other, so in this method the crystal would order only below about 10 K, if at all, unless other pairs of spins couple more strongly.", "Through its 6 O, Ce shares corners with 6 Ni and 6 U. Through its 6 O, Ni shares edges with 3 U, and corners with 6 Ce. Through its 6 O, U shares edges with 3 Ni, and corners with 6 Ce.", "The formation energy is relative to Ce's fitted energy, Ni's fitted energy, uranium's fitted energy and O₂'s fitted energy.", "The magnetic order is undecided, since the lowest states are too close to rank with confidence.", "Occupations of the f and d shells' natural orbitals, out of 1 for each spin, with U = 1 eV on Ce and 2.4 eV on Ni and 1 eV on uranium: Ce, majority 0.12 × 2, 0.10, 0.04 × 3, 0.00 and minority 0.10 × 2, 0.09, 0.04 × 2, 0.03, 0.00; Ni, majority 0.99 × 5 and minority 0.99 × 3, 0.16 × 2; U, majority 0.29, 0.28 × 2, 0.14 × 2, 0.13, 0.01 and minority 0.29 × 3, 0.13 × 3, 0.01.", "The band gap is direct, at M. Both edges of the gap belong to the majority spin."]}, "run_times": {"relaxation_and_ground_state": ["The learned potential PET-OMat, first guess at the structure, which DFT may not use (18 atoms): 10 s on 4 vCPUs (AMD EPYC).", "r²SCAN+U single point, 6 runs (18 atoms): from 19 s (48 k-points, light settings) to 55 s (96 k-points, spin-polarised, light settings) on 4 vCPUs, summing to 4.4 min.", "r²SCAN+U single point, 7 runs (spin-polarised): from 32 s (18 atoms, 196 k-points) to 2.8 min (36 atoms, 96 k-points) on 16 vCPUs (Intel Xeon), summing to 8.2 min.", "r²SCAN+U relaxation (18 atoms, 48 k-points, spin-polarised, 5 steps): 54 s on 16 vCPUs (Intel Xeon).", "r²SCAN+U single point with band energies, 2 runs (18 atoms, 192 k-points, spin-polarised): 56 s (bands at 19 k-points) and 59 s (bands at 36 k-points) on 16 vCPUs (Intel Xeon).", "r²SCAN+U single point with band energies (18 atoms, 32 k-points, bands at 16 k-points, spin-polarised): 77 s on 4 vCPUs (Intel Xeon).", "r²SCAN+U+SOC single point with band energies, 2 runs (18 atoms, 32 k-points): 2.7 min (bands at 16 k-points) and 9.8 min (with a search for the band edges over many further k-points) on 16 vCPUs (Intel Xeon).", "Together these used 6.7 vCPU-hours."]}}